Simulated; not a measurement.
{"formula": "NdTa3O9", "space_group": "P2_1/m", "property": "phonon spectrum", "method": {"name": "harmonic phonons by finite displacements in r²SCAN", "program": "Our DFT code for the forces and phonopy 4.13 for the interpolation, with our own scripts for the force constants and sums", "known_error": "In our tests of r²SCAN, 11 of 136 crystals with a measured structure had an imaginary mode, and in 7 crystals whose lowest mode was at 20i to 73i cm⁻¹, VASP's lay within 9 cm⁻¹ of it."}, "notes": ["The force constants are from frozen waves at 8 distinct wavevectors, on a superlattice that is at least 10 Å across.", "The LO–TO splitting is from Born charges and ε∞ found by perturbation theory in our DFT code with r²SCAN.", "The zone's boundary is listed only where a wave doubles the cell.", "The dispersion's lines are in the reciprocal axes of the conventional cell, and run from Γ up to the wave that doubles the primitive cell. A point with * is interpolated, which is least sure for the lowest branches, and can make a real mode imaginary. At ζ = 0 the longitudinal modes have their shift for that direction.", "A negative frequency is an imaginary one.", "Wavevectors q are in the reciprocal axes of the conventional cell.", "Our tests of these vibrations against measurement had no crystal with a partly filled 4f shell in the core.", "The values leave out spin–orbit coupling.", "The remaining notes are on the crystal's structure and ground state.", "Nd is calculated as trivalent, with its 4f electrons held in the core, so their moment and levels are left out. Its PAW file is pslibrary's, regenerated with an added f projector that was set by agreement with VASP.", "The gap in r²SCAN is usually too narrow, but the 4f levels that are left out, above all Pr's and Tb's, can really lie inside a wide gap, and make the real one narrower still.", "The ground state's values with spin–orbit coupling are our DFT code's without it, plus the changes that VASP finds in r²SCAN, since our DFT code can't add it with our PAW files that hold 4f electrons in the core."], "caution": "Some of these results are doubtful; see the notes after them.", "structure": {"cell": {"a": 5.404, "b": 7.546, "c": 8.217, "beta": 92.43}, "sites": [["Nd", "2e", 0.0333, 0.25, 0.4341], ["Ta", "2a", 0, 0, 0], ["Ta", "4f", 0.4739, 0.0073, 0.6992], ["O", "2e", 0.0866, 0.25, 0.9842], ["O", "2e", 0.3523, 0.25, 0.6608], ["O", "2e", 0.441, 0.25, 0.3116], ["O", "4f", 0.1544, 0.5558, 0.7869], ["O", "4f", 0.2662, 0.5377, 0.467], ["O", "4f", 0.3179, 0.5495, 0.1217]], "relaxed_in": "r²SCAN", "starting_structure": "a measured one from the Crystallography Open Database"}, "values": {"has_imaginary_modes": true, "most_imaginary_frequency_cm-1": -55, "most_imaginary_at": "Γ", "highest_frequency_cm-1": 964, "optical_frequencies_at_gamma_cm-1": [-55, 65, 74, 88, 92, 115, 117, 126, 133, 138, 141, 149, 153, 164, 164, 172, 175, 181, 198, 199, 199, 204, 215, 220, 239, 241, 249, 256, 265, 281, 287, 308, 312, 320, 324, 333, 335, 340, 341, 346, 351, 356, 368, 371, 385, 386, 394, 397, 415, 419, 434, 447, 457, 459, 461, 475, 476, 486, 488, 545, 555, 581, 586, 596, 611, 627, 645, 658, 678, 697, 823, 872, 877, 940, 962], "frequencies_at_zone_boundary_cm-1": {"q = (0, 0, 1/2)": [-51, 43, 63, 68, 71, 79, 92, 95, 103, 117, 120, 125, 127, 130, 139, 154, 168, 168, 170, 172, 189, 191, 198, 219, 221, 227, 232, 236, 248, 252, 272, 272, 291, 293, 300, 311, 323, 335, 340, 342, 346, 349, 354, 359, 365, 365, 365, 373, 385, 392, 410, 413, 440, 440, 450, 462, 470, 471, 474, 486, 493, 526, 539, 572, 583, 595, 604, 615, 643, 647, 682, 691, 695, 858, 895, 910, 940, 959], "q = (1/2, 0, 1/2)": [-50, 66, 67, 74, 74, 75, 80, 89, 109, 110, 115, 130, 142, 143, 145, 148, 160, 161, 183, 186, 190, 193, 196, 211, 213, 226, 231, 246, 252, 253, 255, 266, 275, 281, 288, 307, 326, 337, 341, 343, 348, 349, 350, 352, 357, 368, 373, 374, 384, 392, 407, 410, 419, 444, 449, 463, 463, 468, 487, 494, 504, 506, 538, 579, 582, 590, 595, 603, 619, 649, 680, 694, 791, 820, 875, 878, 948, 961], "q = (1/2, 0, 0)": [-50, 66, 70, 72, 75, 86, 95, 95, 113, 114, 115, 116, 116, 118, 147, 147, 161, 169, 189, 191, 192, 202, 206, 207, 209, 224, 230, 240, 240, 260, 263, 273, 278, 284, 296, 302, 326, 329, 336, 340, 349, 354, 355, 363, 363, 374, 378, 379, 385, 390, 407, 419, 438, 445, 449, 450, 455, 474, 482, 498, 508, 510, 536, 569, 584, 585, 587, 602, 626, 643, 684, 691, 786, 841, 869, 889, 946, 959], "q = (0, 1/2, 0)": [50, 50, 62, 62, 96, 96, 118, 118, 130, 130, 143, 143, 148, 148, 161, 161, 175, 175, 177, 177, 183, 183, 196, 196, 215, 215, 233, 233, 241, 241, 266, 266, 284, 284, 305, 305, 316, 316, 322, 322, 339, 339, 371, 371, 378, 378, 384, 384, 392, 392, 430, 430, 433, 433, 443, 443, 459, 459, 476, 476, 529, 529, 580, 580, 595, 595, 615, 615, 657, 657, 672, 672, 844, 844, 859, 859, 949, 949], "q = (0, 1/2, 1/2)": [68, 68, 87, 87, 100, 100, 106, 106, 121, 121, 139, 139, 150, 150, 161, 161, 171, 171, 176, 176, 181, 181, 195, 195, 227, 227, 232, 232, 248, 248, 266, 266, 291, 291, 309, 309, 325, 325, 330, 330, 340, 340, 350, 350, 361, 361, 384, 384, 407, 407, 426, 426, 431, 431, 457, 457, 465, 465, 480, 480, 532, 532, 574, 574, 589, 589, 616, 616, 662, 662, 673, 673, 810, 810, 893, 893, 947, 947], "q = (1/2, 1/2, 1/2)": [73, 73, 81, 81, 92, 92, 104, 104, 127, 127, 136, 136, 142, 142, 154, 154, 176, 176, 182, 182, 192, 192, 207, 207, 212, 212, 240, 240, 260, 260, 273, 273, 284, 284, 290, 290, 330, 330, 332, 332, 338, 338, 356, 356, 377, 377, 386, 386, 399, 399, 410, 410, 426, 426, 444, 444, 468, 468, 483, 483, 538, 538, 585, 585, 597, 597, 600, 600, 645, 645, 670, 670, 842, 842, 848, 848, 953, 953], "q = (1/2, 1/2, 0)": [74, 74, 87, 87, 95, 95, 110, 110, 114, 114, 125, 125, 144, 144, 159, 159, 170, 170, 181, 181, 191, 191, 208, 208, 217, 217, 240, 240, 250, 250, 270, 270, 298, 298, 307, 307, 313, 313, 335, 335, 338, 338, 358, 358, 386, 386, 392, 392, 395, 395, 419, 419, 427, 427, 435, 435, 472, 472, 480, 480, 547, 547, 574, 574, 594, 594, 604, 604, 638, 638, 674, 674, 831, 831, 869, 869, 950, 950]}, "dispersion_cm-1": {"(ζ, 0, 0)": {"ζ = 0": [-55, 0, 0, 0, 65, 74, 88, 92, 115, 117, 126, 133, 138, 141, 149, 153, 163, 170, 172, 175, 197, 199, 199, 204, 213, 215, 222, 240, 241, 249, 256, 280, 281, 287, 308, 312, 324, 331, 333, 340, 341, 342, 351, 356, 368, 371, 381, 385, 394, 397, 415, 419, 433, 437, 447, 457, 459, 462, 475, 486, 488, 507, 545, 572, 581, 586, 596, 611, 645, 658, 678, 697, 738, 872, 877, 894, 940, 962], "ζ = 1/4*": [-51, 47, 55, 70, 73, 80, 89, 96, 100, 111, 117, 126, 129, 131, 132, 157, 166, 169, 184, 191, 196, 196, 198, 206, 210, 218, 228, 238, 248, 255, 255, 273, 287, 290, 298, 305, 319, 332, 336, 346, 348, 353, 355, 356, 363, 365, 379, 386, 389, 391, 411, 418, 436, 439, 446, 454, 459, 468, 479, 493, 494, 509, 541, 575, 577, 584, 591, 620, 620, 652, 682, 694, 764, 866, 869, 883, 946, 961], "ζ = 1/2": [-50, 66, 70, 72, 75, 86, 95, 95, 113, 114, 115, 116, 116, 118, 147, 147, 161, 169, 189, 191, 192, 202, 206, 207, 209, 224, 230, 240, 240, 260, 263, 273, 278, 284, 296, 302, 326, 329, 336, 340, 349, 354, 355, 363, 363, 374, 378, 379, 385, 390, 407, 419, 438, 445, 449, 450, 455, 474, 482, 498, 508, 510, 536, 569, 584, 585, 587, 602, 626, 643, 684, 691, 786, 841, 869, 889, 946, 959]}, "(0, ζ, 0)": {"ζ = 0": [0, 0, 0, 20, 65, 74, 88, 92, 115, 126, 128, 133, 138, 149, 153, 163, 164, 171, 175, 181, 192, 197, 199, 204, 215, 220, 221, 239, 249, 256, 265, 281, 287, 287, 308, 312, 320, 324, 335, 340, 341, 346, 351, 356, 368, 371, 384, 386, 394, 397, 413, 415, 419, 434, 447, 457, 461, 475, 476, 484, 488, 524, 545, 555, 584, 596, 611, 627, 645, 658, 678, 697, 821, 823, 872, 879, 940, 962], "ζ = 1/4*": [30, 34, 61, 71, 81, 91, 93, 98, 126, 128, 130, 132, 139, 156, 156, 160, 165, 170, 177, 181, 187, 193, 200, 204, 214, 215, 231, 233, 241, 250, 271, 277, 279, 284, 306, 311, 319, 322, 324, 331, 341, 349, 360, 363, 363, 376, 389, 389, 395, 402, 413, 415, 426, 435, 449, 451, 457, 469, 474, 482, 503, 547, 547, 564, 586, 600, 609, 635, 637, 658, 675, 690, 830, 830, 867, 873, 941, 959], "ζ = 1/2": [50, 50, 62, 62, 96, 96, 118, 118, 130, 130, 143, 143, 148, 148, 161, 161, 175, 175, 177, 177, 183, 183, 196, 196, 215, 215, 233, 233, 241, 241, 266, 266, 284, 284, 305, 305, 316, 316, 322, 322, 339, 339, 371, 371, 378, 378, 384, 384, 392, 392, 430, 430, 433, 433, 443, 443, 459, 459, 476, 476, 529, 529, 580, 580, 595, 595, 615, 615, 657, 657, 672, 672, 844, 844, 859, 859, 949, 949]}, "(0, 0, ζ)": {"ζ = 0": [-55, 0, 0, 0, 65, 74, 88, 92, 115, 117, 126, 136, 138, 141, 149, 154, 163, 171, 172, 175, 190, 197, 199, 204, 215, 215, 230, 241, 249, 256, 265, 281, 287, 295, 308, 313, 321, 324, 333, 340, 341, 344, 351, 356, 362, 368, 371, 385, 389, 394, 411, 415, 419, 447, 452, 457, 459, 467, 475, 486, 488, 525, 545, 581, 586, 596, 598, 611, 645, 658, 678, 686, 697, 872, 877, 910, 940, 962], "ζ = 1/4*": [-53, 28, 37, 54, 72, 79, 82, 93, 102, 119, 123, 135, 138, 138, 143, 153, 158, 168, 175, 179, 188, 191, 199, 217, 219, 220, 231, 240, 242, 256, 272, 277, 284, 295, 301, 314, 323, 333, 336, 337, 341, 347, 356, 359, 366, 366, 368, 377, 387, 393, 410, 414, 429, 444, 453, 457, 466, 471, 474, 487, 487, 525, 543, 578, 582, 596, 600, 613, 644, 652, 680, 689, 696, 863, 888, 910, 940, 960], "ζ = 1/2": [-51, 43, 63, 68, 71, 79, 92, 95, 103, 117, 120, 125, 127, 130, 139, 154, 168, 168, 170, 172, 189, 191, 198, 219, 221, 227, 232, 236, 248, 252, 272, 272, 291, 293, 300, 311, 323, 335, 340, 342, 346, 349, 354, 359, 365, 365, 365, 373, 385, 392, 410, 413, 440, 440, 450, 462, 470, 471, 474, 486, 493, 526, 539, 572, 583, 595, 604, 615, 643, 647, 682, 691, 695, 858, 895, 910, 940, 959]}}, "density_of_states": {"bin_width_cm-1": 50, "percent_of_modes": [1, 8, 10, 10, 8, 7, 9, 10, 7, 7, 3, 5, 3, 4, 0, 1, 1, 3, 1, 2], "percent_imaginary": 0.2}, "mean_frequency_cm-1": null, "zero_point_energy_meV_per_atom": null, "vibrational_entropy_J_per_K_mol_atoms": null, "isochoric_heat_capacity_J_per_K_mol_atoms": null}, "ground_state": {"method": "r²SCAN", "program": "our DFT code", "energy_above_hull_meV_per_atom": 0, "magnetic_order_without_4f_moments": "none"}, "notes_on_the_results": {"notes": ["There are imaginary modes at 4 of the 8 wavevectors that were calculated. The lowest calculated mode is 55i cm⁻¹ at Γ. It has 90% of its kinetic energy on Ta, and moves the atoms mostly along b. Ta moves furthest. So the crystal would distort at 0 K, unless zero-point motion prevents it. Heat can make such a structure stable, which harmonic phonons can't show.", "The optical frequencies at Γ are without the shift of the longitudinal modes, which takes none above the highest.", "The sums over the modes don't count as values, since they need every mode to be real. With every imaginary mode, which is 0.2% of all, taken as a real one of the same size, the sums over the zone give a mean frequency of 363 cm⁻¹, a zero-point energy of 67.5 meV per atom, and at 298 K an entropy of 19.9 and a heat capacity of 19.0 J/(K·mol of atoms).", "The remaining notes are on the crystal's structure and ground state.", "Learned potentials relaxed some other structures of this formula and put them higher, and DFT didn't calculate them, so one may still be lower."]}, "run_times": {"this_property": ["Our DFT code, r²SCAN single point, 47 runs (26 atoms, 32 k-points): 22 to 38 s each on 4 vCPUs (AMD EPYC), summing to 25 min.", "Our DFT code, r²SCAN single point, 149 runs (52 atoms, 16 k-points): 17 to 30 s each on 16 vCPUs (AMD EPYC), summing to 51 min.", "Our DFT code, r²SCAN DFPT permittivity and Born charges with their ground state (26 atoms, 24 k-points, 96-point k-mesh for the field's response in a reduced basis): 3.1 min on 16 vCPUs (AMD EPYC).", "phonopy, phonon spectrum and thermal properties from given force constants (26 atoms): 9 s on 4 vCPUs (AMD EPYC).", "phonopy, phonon density of states from given force constants (26 atoms): 4 s on 4 vCPUs (AMD EPYC).", "phonopy, phonon dispersion from given force constants (26 atoms): 2 s on 4 vCPUs (AMD EPYC).", "Together these used 16 vCPU-hours."]}}